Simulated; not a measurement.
{"material": "amorphous Hf₄₆Ti₃₇Zr₁₇ oxide", "family": "amorphous high-κ oxides", "design": {"base": "Hf", "second": "Zr", "second_percent": 17, "third": "Ti", "third_percent": 37, "fourth": null, "fourth_percent": 0, "nitrogen": 0}, "nominal_atomic_percent": {"Hf": 15.33, "O": 66.67, "Ti": 12.33, "Zr": 5.67}, "method": "One cell of this glass, which learned potentials quenched from the melt and DFT then relaxed. One cell's values scatter about the glass's. Springs kept the hot anions from pairing. So fast a quench leaves more disorder than a real glass has, and the composition may really crystallise or unmix. VASP then calculated the cells in r²SCAN+rVV10 at one k-point, without spin. A cell counts as relaxed if no force is over 0.15 eV/Å. A learned potential proposes how the ions follow a strain or a field, and directions in which it slides are pinned. That can leave one cell's modulus a fifth too high. The moduli are Voigt's averages, an upper bound. Neighbours are counted within 1.32 times the cation's usual distance to its three nearest anions, and their means are over the cations. The mean bond length averages each kind of bond's median. The formation energy is from the elements' crystals and molecules, whose runs had their own cutoff and k-meshes, with no correction. The electrons' responses are plain r²SCAN's. The spectrum is of independent electrons on a finer mesh, with the empty bands raised by HSE06's shift. Tauc's line is fitted where α is 30,000 to 200,000 per cm, and no gap is given where it ends well below the cells' lowest transitions. The index is at 633 nm, from ε∞ in a finite field, with that spectrum's dispersion.", "check_against_measurements": {"summary": "Against measurements on dense films and bulk glasses of oxides and oxynitrides, this method's mean error, and its root-mean-square error in a change, were: density 1% low and 5% (45 cases); Young's modulus 18% low and 21% (29 cases); index 1% high and 3% (34 cases); dielectric constant κ 3% low and 37% (76 cases); Tauc gap 13% low and 23% (31 cases, and 1 with no value). Over amorphous materials of all sorts, they were 1% high and 2% for 50 bond lengths, and 1% high and 13% for 53 coordination numbers. No formation energy or thermal conductivity was compared.", "properties": {"density": {"bar": "met", "least_change_taken_as_resolved": "12%"}, "Young's modulus": {"bar": "missed, with an error in a change of 21% (23% among films), against a bar of 11% and 64% for predicting no change", "least_change_taken_as_resolved": "26%"}, "refractive index": {"bar": "missed, with an error in a change of 4.1% among films, against a bar of 3.5% and 19% for predicting no change", "least_change_taken_as_resolved": "7%"}, "dielectric constant κ": {"bar": "missed, with an error in a change of 37% (45% among films), against a bar of 15% and 90% for predicting no change", "least_change_taken_as_resolved": "57%"}, "Tauc gap": {"bar": "missed, with an error in a change of 23%, against a bar of 9% and 39% for predicting no change", "least_change_taken_as_resolved": "26%"}, "mean bond length": {"bar": "missed, with an error in a change of 2.7% among films, against a bar of 2% and 22% for predicting no change", "least_change_taken_as_resolved": "4%"}, "mean coordination number": {"bar": "missed, with an error in a change of 13% (15% among films), against a bar of 10% and 69% for predicting no change", "least_change_taken_as_resolved": "17%"}}}, "atoms_in_the_cell": {"Hf": 15, "O": 66, "Ti": 12, "Zr": 6}, "density_g_per_cm3": 7.06, "youngs_modulus_gpa": 157.374, "mean_coordination": 6.394, "mean_bond_length_angstrom": 2.078, "formation_energy_ev_per_atom": -3.558, "static_dielectric_constant": 23.355, "refractive_index": 2.263, "tauc_gap_ev": 4.145, "bulk_modulus_gpa": 152.537, "shear_modulus_gpa": 59.25, "electronic_dielectric_constant": 4.905, "hse06_gap_between_levels_at_gamma_ev": 4.136, "failures": [], "structure_from_the_learned_potential": {"cubic_cell_side_angstrom": 10.469, "positions_angstrom": {"Hf": [[4.796, 2.66, 9.313], [4.186, 0.162, 7.437], [7.613, 2.51, 6.691], [2.288, 8.246, 10.103], [7.298, 5.169, 8.06], [7.637, 9.904, 2.757], [7.511, 0.617, 9.706], [9.574, 6.575, 3.413], [10.0, 0.241, 5.194], [10.018, 4.988, 6.344], [4.492, 10.379, 1.583], [0.706, 5.452, 0.719], [10.225, 1.466, 1.293], [4.759, 8.142, 4.192], [7.375, 9.488, 6.704]], "O": [[3.004, 7.071, 4.153], [8.937, 2.021, 5.207], [5.118, 5.932, 3.923], [3.307, 1.918, 7.993], [7.948, 4.555, 6.066], [10.201, 0.452, 3.142], [3.938, 1.378, 0.316], [1.589, 4.491, 9.443], [1.03, 9.269, 4.607], [0.875, 5.767, 2.759], [2.658, 10.01, 9.007], [7.148, 1.407, 3.137], [1.358, 8.673, 7.412], [5.991, 0.446, 6.226], [6.339, 9.973, 0.798], [3.737, 8.792, 6.031], [1.011, 6.204, 7.376], [0.875, 0.901, 6.787], [8.961, 2.027, 10.121], [4.053, 4.554, 8.637], [3.484, 6.248, 6.506], [1.093, 8.719, 1.401], [5.584, 0.849, 8.744], [9.137, 3.569, 7.845], [9.069, 2.901, 2.114], [2.607, 6.36, 0.766], [9.801, 4.406, 4.313], [6.329, 2.969, 5.03], [3.373, 6.969, 8.928], [6.771, 4.122, 2.067], [4.185, 1.597, 2.867], [3.584, 1.063, 5.584], [7.947, 7.863, 0.178], [4.125, 3.911, 0.526], [3.4, 3.823, 6.104], [1.341, 2.434, 4.584], [6.024, 6.67, 8.349], [10.376, 9.51, 9.443], [6.091, 7.961, 5.921], [3.292, 9.379, 2.993], [6.545, 2.306, 0.036], [1.777, 0.86, 1.751], [1.576, 5.204, 5.111], [8.928, 6.293, 7.68], [6.381, 7.831, 2.739], [7.805, 5.713, 3.548], [7.392, 4.864, 9.979], [10.17, 6.941, 5.326], [9.503, 6.405, 1.354], [9.395, 9.284, 6.747], [1.115, 3.415, 1.728], [9.15, 8.428, 2.692], [1.069, 3.618, 7.207], [5.452, 6.379, 0.649], [7.407, 9.171, 8.718], [5.614, 9.943, 3.488], [9.779, 4.234, 10.376], [0.858, 1.645, 9.689], [8.143, 9.859, 4.748], [8.843, 10.345, 0.981], [6.267, 3.386, 7.933], [0.414, 7.168, 9.935], [3.096, 4.091, 3.301], [8.128, 0.893, 7.742], [4.079, 8.756, 0.458], [4.946, 8.93, 8.33]], "Ti": [[3.971, 5.641, 10.276], [6.271, 5.994, 2.509], [2.299, 2.266, 6.151], [7.862, 3.511, 0.572], [0.082, 3.256, 9.054], [1.079, 4.062, 3.635], [1.037, 0.165, 8.507], [2.479, 4.903, 7.684], [9.551, 8.248, 0.785], [4.701, 7.502, 7.243], [3.465, 5.188, 4.711], [1.492, 9.788, 2.822]], "Zr": [[5.403, 1.33, 4.423], [1.74, 7.55, 5.708], [3.026, 2.657, 1.668], [6.028, 8.161, 10.037], [10.121, 7.872, 8.063], [7.937, 3.445, 3.759]]}}, "structure_relaxed_by_dft": {"cubic_cell_side_angstrom": 10.452, "positions_angstrom": {"Hf": [[4.793, 2.658, 9.3], [4.191, 0.163, 7.437], [7.572, 2.473, 6.673], [2.272, 8.235, 10.055], [7.268, 5.157, 8.016], [7.618, 9.88, 2.745], [7.511, 0.609, 9.691], [9.55, 6.572, 3.415], [9.986, 0.245, 5.177], [10.002, 4.966, 6.333], [4.472, 10.358, 1.575], [0.703, 5.444, 0.717], [10.223, 1.468, 1.3], [4.764, 8.129, 4.183], [7.376, 9.474, 6.688]], "O": [[3.002, 7.058, 4.16], [8.919, 2.02, 5.197], [5.105, 5.932, 3.905], [3.31, 1.925, 7.972], [7.93, 4.525, 6.046], [10.196, 0.462, 3.135], [3.936, 1.378, 0.306], [1.575, 4.472, 9.429], [1.032, 9.255, 4.613], [0.872, 5.748, 2.755], [2.66, 10.02, 8.995], [7.131, 1.397, 3.135], [1.375, 8.641, 7.442], [6.014, 0.483, 6.222], [6.32, 9.969, 0.791], [3.744, 8.784, 6.028], [1.007, 6.185, 7.373], [0.873, 0.893, 6.774], [8.972, 2.023, 10.107], [4.039, 4.547, 8.625], [3.478, 6.231, 6.507], [1.102, 8.703, 1.393], [5.589, 0.845, 8.73], [9.098, 3.55, 7.835], [9.047, 2.893, 2.112], [2.593, 6.358, 0.75], [9.791, 4.407, 4.31], [6.305, 2.973, 5.008], [3.376, 6.963, 8.908], [6.769, 4.138, 2.047], [4.167, 1.59, 2.86], [3.576, 1.046, 5.579], [7.932, 7.877, 0.195], [4.127, 3.907, 0.525], [3.381, 3.817, 6.088], [1.335, 2.424, 4.578], [6.009, 6.667, 8.322], [10.379, 9.479, 9.456], [6.088, 7.965, 5.893], [3.288, 9.35, 2.997], [6.551, 2.305, 0.032], [1.792, 0.846, 1.751], [1.57, 5.201, 5.106], [8.907, 6.27, 7.657], [6.391, 7.827, 2.726], [7.785, 5.703, 3.566], [7.368, 4.859, 9.937], [10.159, 6.931, 5.326], [9.488, 6.409, 1.363], [9.398, 9.277, 6.744], [1.096, 3.396, 1.726], [9.152, 8.431, 2.704], [1.051, 3.601, 7.192], [5.446, 6.371, 0.648], [7.401, 9.146, 8.703], [5.6, 9.923, 3.472], [9.747, 4.246, 10.358], [0.865, 1.64, 9.672], [8.135, 9.851, 4.742], [8.827, 10.333, 0.984], [6.242, 3.376, 7.91], [0.409, 7.14, 9.915], [3.081, 4.084, 3.295], [8.135, 0.88, 7.74], [4.056, 8.744, 0.45], [4.935, 8.923, 8.33]], "Ti": [[3.965, 5.631, 10.262], [6.268, 5.986, 2.5], [2.29, 2.245, 6.14], [7.857, 3.52, 0.559], [0.055, 3.24, 9.04], [1.073, 4.058, 3.623], [1.028, 0.16, 8.494], [2.462, 4.887, 7.677], [9.545, 8.252, 0.788], [4.676, 7.499, 7.24], [3.459, 5.183, 4.706], [1.493, 9.761, 2.822]], "Zr": [[5.392, 1.324, 4.407], [1.733, 7.536, 5.708], [3.021, 2.652, 1.658], [6.02, 8.154, 10.03], [10.098, 7.842, 8.05], [7.921, 3.44, 3.756]]}}, "run_times": ["melt and quench on the learned potential PET-MAD-S 1.6 (with VASP's single points, to correct its pressure), 6 runs (99 to 102 atoms): 8,300 to 8,974 s each on 4 vCPUs (AMD EPYC).", "r²SCAN+rVV10 relaxation in VASP, 6 runs (99 to 102 atoms): 326 to 1,953 s each on 16 vCPUs (AMD EPYC, Intel Xeon).", "r²SCAN response to a field in VASP, 4 runs (99 to 102 atoms): 824 to 1,696 s each on 16 vCPUs (AMD EPYC, Intel Xeon).", "r²SCAN+rVV10 force constants in VASP, 4 runs (99 to 102 atoms): 749 to 1,368 s each on 16 vCPUs (AMD EPYC).", "r²SCAN+rVV10 elastic constants in VASP, 6 runs (99 to 102 atoms): 1,160 to 1,678 s each on 16 vCPUs (AMD EPYC, Intel Xeon).", "HSE06 levels in VASP, 4 runs (99 to 102 atoms): 119 to 344 s each on 16 vCPUs (AMD EPYC, Intel Xeon).", "r²SCAN optical spectrum in VASP, 4 runs (99 to 102 atoms): 683 to 1,109 s each on 16 vCPUs (AMD EPYC, Intel Xeon)."]}